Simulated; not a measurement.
{"formula": "LaWMoSi2C", "space_group": "Pmmm", "property": "electric field gradients and quadrupole couplings", "method": {"name": "r²SCAN", "program": "dft", "known_error": "In our tests on 74 crystals, 83 quadrupole couplings of various elements lay typically 10% from the measured ones, and within 25% four times in five, though small ones can be far off."}, "notes": ["The gradients are for atoms at rest. Vzz is the tensor's principal value of largest size. A coupling is the size of eQVzz/h, for the isotope's tabulated quadrupole moment Q (Stone, IAEA, INDC(NDS)-0833, 2021).", "Spin–orbit coupling is left out, which can move the gradients at and beside W. In our tests it moved some heavy elements' by next to nothing, and Bi's in Bi₂Se₃ by over half.", "We haven't compared a gradient at W with measurement, so the known error doesn't cover it."], "caution": "Some of these results are doubtful; see the notes after them.", "values": {"sites": {"La": {"Vzz_1e21_V_per_m2": -14.2, "asymmetry": 0.05, "Vzz_axis": "along c (towards a neighbouring C)", "isotope": "139La", "quadrupole_coupling_size_MHz": 70.5, "highest_NQR_line_MHz": 15.1}, "W": {"Vzz_1e21_V_per_m2": 40.5, "asymmetry": 0.71}, "Mo": {"Vzz_1e21_V_per_m2": 16.0, "asymmetry": 0.44, "isotope": "95Mo", "quadrupole_coupling_size_MHz": 8.49, "highest_NQR_line_MHz": 2.46}, "Si": {"Vzz_1e21_V_per_m2": 1.95, "asymmetry": 0.09}, "C": {"Vzz_1e21_V_per_m2": 2.59, "asymmetry": 0.22}}}, "structure": {"cell": {"a": 4.225, "b": 4.24, "c": 5.487}, "sites": [["La", "1a", 0, 0, 0], ["W", "1d", 0.5, 0, 0.5], ["Mo", "1g", 0, 0.5, 0.5], ["Si", "2t", 0.5, 0.5, 0.2244], ["C", "1c", 0, 0, 0.5]], "relaxed_in": "r²SCAN", "starting_structure": "a calculated one from the Open Quantum Materials Database"}, "ground_state": {"method": "r²SCAN", "program": "dft", "energy_above_hull_meV_per_atom": 8, "magnetic_order": "none"}, "notes_on_the_results": {"notes": ["At W, Mo, Si and C, a coarser mesh of k-points may change the gradient by up to a quarter, or by 0.04 × 10²¹ V/m² where it is small."]}, "run_times": {"this_property": ["r²SCAN single point with electric field gradients (6 atoms, 3,920 k-points): 14 s on 16 vCPUs (AMD EPYC).", "r²SCAN single point with electric field gradients (6 atoms, 1,936 k-points): 28 s on 4 vCPUs (AMD EPYC).", "Together these used 5.6 vCPU-minutes."]}}